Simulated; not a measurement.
{"formula": "Co3Zn2Ga2", "space_group": "R-3m", "property": "plasma frequency and Fermi velocity", "method": {"name": "r²SCAN", "program": "The DFT code and BoltzTraP2 26.3.1", "known_error": "In our tests on 28 metals, its plasma frequencies missed the measured ones by 13% in the median and were mostly too high, most of all in the magnets Fe and FeSn, at 1.7 and 2.6 times the measured."}, "notes": ["BoltzTraP2 interpolated the bands from 846 irreducible k-points. The sums over the Fermi surface are at 300 K, without spin–orbit coupling, averaged over magnetic domains. The plasma frequency is Drude's, unscreened. All electrons are taken to have one mean free path λ, which isn't calculated. Correlations that make electrons heavier are left out.", "These are the figures of the magnetic order that is given, and can change much with that order.", "The remaining notes are on the crystal's structure and ground state.", "r²SCAN puts the magnetic metals Cr, Fe and Co too low in energy beside many of their compounds, so one that has been made can seem unstable, most of all where that element is among its competing phases.", "r²SCAN can give a metal moments that are too large, or that the real one lacks, and can choose the wrong order."], "caution": "The crystal's structure or ground state is in some doubt; see the notes after the results.", "structure": {"cell": {"a": 4.006, "c": 19.464}, "sites": [["Co", "3a", 0, 0, 0], ["Co", "6c", 0, 0, 0.2554], ["Zn", "6c", 0, 0, 0.13], ["Ga", "6c", 0, 0, 0.3817]], "relaxed_in": "r²SCAN", "starting_structure": "a calculated one from the Alexandria database"}, "values": {"plasma_frequency_eV": 3.93, "rms_fermi_velocity_1e5_m_per_s": 3.73, "resistivity_times_mean_free_path_1e-16_ohm_m2": 12.5, "lowest_plasma_frequency_eV": 3.55, "highest_plasma_frequency_eV": 4.11, "resistivity_times_mean_free_path_along_best_axis_1e-16_ohm_m2": 11.7, "resistivity_times_mean_free_path_along_worst_axis_1e-16_ohm_m2": 14.3}, "ground_state": {"method": "r²SCAN", "program": "dft", "energy_above_hull_meV_per_atom": 132, "magnetic_order": "antiferromagnetic"}, "notes_on_the_results": {"notes": ["The plasma frequency is 4.11 eV in the ab plane and 3.55 along c, with a root mean square of 3.93. On their own k-mesh, these sums have 0.55 states per eV and atom at the Fermi level.", "The resistivity times λ is 11.7 × 10⁻¹⁶ Ω m² in the ab plane and 14.3 along c, with a harmonic mean of 12.5.", "The remaining notes are on the crystal's structure and ground state.", "In its magnetic order, a distortion shifts atoms by up to 0.01 Å, which is averaged out in the structure that is given."]}, "run_times": {"this_property": ["r²SCAN single point with band energies, 6 runs (14 atoms, 648 k-points, spin-polarised): from 43 s (bands at 113 k-points) to 82 s (bands at 324 k-points) on 16 vCPUs (AMD EPYC), summing to 6.8 min.", "BoltzTraP2, band interpolation and Boltzmann transport, 3 runs (14 atoms): from 6 s (20 bands, 113 irreducible k-points) to 9 s (22 bands, 846 irreducible k-points) on 4 vCPUs (AMD EPYC), summing to 22 s.", "Together these used 1.8 vCPU-hours."]}}